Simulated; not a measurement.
{"material": "amorphous Si₁₅Te₅₀S₃₅", "nominal_atomic_percent": {"S": 35.0, "Si": 15.0, "Te": 50.0}, "how_its_cells_were_made": "A learned potential (a NEP) cooled 6 melts of about 100 atoms (starting temperature 1200 K) at 0.7 K/ps, under 0.3 GPa, and another, PET-MAD, annealed them. VASP, in r²SCAN+rVV10 without spin, then relaxed each glass's atoms and volume at 0 K. The melts were cooled under a load, which was chosen to bring six trial glasses near their measured densities. So fast a quench leaves more disorder than a real glass has, and the composition may really crystallise or unmix.", "caution": "Some of these results are doubtful; see the notes after them.", "cell": "Number 5 of 5. One cell's values scatter about the glass's.", "atoms_in_the_cell": {"S": 35, "Si": 15, "Te": 50}, "structure": {"method": "A learned potential's quench, last relaxed in r²SCAN+rVV10 by our DFT code.", "cubic_cell_side_angstrom": 14.725, "positions_angstrom": {"S": [[1.4, 3.7, 3.09], [0.48, 6.54, 4.54], [12.22, 13.42, 8.14], [5.0, 3.98, 8.8], [3.29, 4.65, 5.76], [9.05, 10.71, 8.92], [12.92, 5.38, 2.55], [8.83, 14.41, 7.66], [12.88, 5.17, 9.6], [5.84, 9.48, 9.12], [9.7, 3.16, 4.53], [7.55, 2.03, 9.86], [9.92, 12.13, 5.68], [11.93, 5.77, 5.99], [8.56, 4.35, 7.84], [0.67, 4.86, 12.22], [7.98, 14.71, 4.29], [11.92, 8.72, 7.95], [1.21, 6.51, 1.04], [14.38, 3.4, 6.67], [1.08, 1.38, 12.88], [6.37, 12.24, 6.03], [10.26, 0.76, 2.1], [2.7, 1.88, 7.23], [6.18, 2.3, 6.3], [11.1, 2.14, 9.2], [12.29, 8.51, 4.32], [9.26, 8.27, 6.18], [12.62, 2.95, 12.44], [8.91, 7.52, 9.55], [14.67, 2.16, 9.83], [11.46, 0.61, 5.48], [7.76, 9.48, 12.06], [1.56, 5.04, 8.7], [9.87, 4.43, 11.15]], "Si": [[11.77, 3.62, 10.61], [7.81, 9.29, 9.97], [9.84, 1.05, 4.17], [14.44, 3.98, 8.76], [13.08, 6.52, 4.35], [11.34, 7.82, 6.08], [4.35, 3.17, 6.93], [0.36, 5.51, 2.65], [8.11, 13.3, 5.94], [10.69, 13.81, 6.79], [1.72, 3.79, 6.97], [6.86, 3.15, 8.17], [14.72, 2.89, 11.87], [9.28, 3.22, 9.5], [9.81, 8.87, 8.17]], "Te": [[9.45, 6.33, 14.36], [5.76, 9.68, 1.29], [1.03, 10.29, 5.12], [4.48, 1.79, 2.64], [14.21, 13.2, 11.52], [1.67, 8.5, 7.12], [9.14, 12.91, 13.48], [0.92, 9.07, 11.4], [9.7, 3.81, 0.49], [6.47, 0.86, 0.95], [8.03, 3.66, 2.82], [6.19, 3.71, 13.51], [7.84, 9.53, 3.19], [0.76, 0.19, 3.17], [14.63, 12.0, 1.94], [5.21, 7.2, 8.74], [2.23, 12.54, 11.65], [4.2, 6.31, 11.21], [3.5, 2.41, 12.58], [8.24, 6.58, 2.93], [2.61, 10.73, 0.34], [12.32, 12.18, 3.47], [2.42, 4.57, 14.07], [10.87, 0.27, 12.77], [11.81, 9.88, 12.97], [6.85, 6.3, 12.77], [13.68, 11.74, 6.63], [3.32, 8.47, 12.74], [13.59, 8.05, 13.97], [4.92, 13.48, 8.44], [10.14, 12.38, 1.72], [0.72, 13.78, 7.19], [1.11, 2.31, 1.11], [12.94, 14.4, 14.5], [6.24, 6.11, 4.86], [3.77, 9.55, 3.25], [4.09, 13.06, 14.3], [3.06, 12.53, 6.41], [4.99, 4.49, 1.17], [0.05, 9.16, 1.53], [6.18, 12.84, 1.46], [3.02, 14.66, 10.06], [2.13, 10.32, 9.17], [7.15, 13.39, 11.52], [9.76, 9.72, 1.09], [3.37, 14.0, 3.49], [12.58, 1.62, 1.71], [13.0, 10.9, 10.66], [5.56, 8.75, 5.28], [5.91, 11.16, 12.5]]}}, "density": {"method": "The volume that VASP's r²SCAN+rVV10 gave after the learned potential's quench.", "known_error": "It was about 4% under the measured density in 32 chalcogenide glasses and films.", "g_per_cm3": 4.12}, "thermal_conductivity": {"method": "Calculated by the harmonic theory of Allen and Feldman, in r²SCAN+rVV10 without spin, by our plane-wave PAW DFT code. That relaxed the cell's atoms again at its volume, to 0.003 eV/Å, and found its force constants by perturbation theory, at 300 eV and Γ. They were interpolated to 4×4×4 wavevectors. The long-ranged forces of the Born charges are left out in this cell, where the filled and empty levels at that k-point, which may be a defect's, lie within 0.5 eV, and the levels there are smeared by 0.05 eV. A mode's diffusivity sums its couplings to the others by the heat flux, and we gave that sum's delta function a Gaussian's standard deviation of 0.45 meV, which is four spacings of the lower half of the modes. The modes have Bose–Einstein statistics, and the structure is frozen at every temperature. Anharmonicity, the long free paths of sound waves, any electrons' heat and a film's interfaces are left out.", "known_error": "It usually reads low, and it failed its check on changes. For about 35 chalcogenide glasses and films at room temperature, it gave a median of about 0.75 of the measured value, and 0.6 to 1.15 for eight in ten. Most bulk selenides read about 0.7, as did Ge₂Sb₂Te₅, the best-measured film, while one laboratory's films and two Te-rich glasses mostly read high. It followed the changes among bulk Ge–Ga–Se glasses, but among like tellurides it did worse than assuming none. Other temperatures are unchecked, and many such glasses soften or crystallise below 600 K.", "cautions": ["Some of these results are doubtful; see the notes after them."], "at_300_k_w_per_m_k": 0.168, "along_x_y_and_z_at_300_k_w_per_m_k": [0.275, 0.105, 0.125], "by_temperature_w_per_m_k": {"100 K": 0.134, "150 K": 0.149, "200 K": 0.159, "250 K": 0.164, "300 K": 0.168, "400 K": 0.173, "500 K": 0.175, "600 K": 0.176}, "notes_on_the_results": {"cautions": ["In this cell, halving or doubling the Gaussian changes the value at 300 K by 16%."]}}, "notes_on_the_results": {"caution": ["Some or all of this glass's cells have partly unmixed, into domains about as wide as a cell. So the values can depend on the cell's size, and needn't be a uniform glass's. "], "remarks": ["One melt gave no relaxation. The relaxation stalled."]}, "run_times": ["r²SCAN+rVV10 relaxation, perturbation theory and Allen–Feldman sums in our DFT code (100 atoms): 828 s on 16 vCPUs (AMD EPYC)."]}